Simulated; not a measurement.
{"formula": "Ca5Hg3", "space_group": "I4/mcm", "property": "plasma frequency and Fermi velocity", "method": {"name": "r²SCAN", "program": "The DFT code and BoltzTraP2 26.3.1", "known_error": "In our tests on 28 metals, its plasma frequencies missed the measured ones by 13% in the median and were mostly too high, most of all in the magnets Fe and FeSn, at 1.7 and 2.6 times the measured."}, "notes": ["BoltzTraP2 interpolated the bands from 728 irreducible k-points. The sums over the Fermi surface are at 300 K, without spin–orbit coupling. The plasma frequency is Drude's, unscreened. All electrons are taken to have one mean free path λ, which isn't calculated. Correlations that make electrons heavier are left out."], "caution": "The crystal's structure or ground state is in some doubt; see the notes after the results.", "structure": {"cell": {"a": 8.181, "c": 14.667}, "sites": [["Ca", "4c", 0, 0, 0], ["Ca", "16l", 0.1659, 0.6659, 0.1469], ["Hg", "4a", 0, 0, 0.25], ["Hg", "8h", 0.3676, 0.8676, 0]], "relaxed_in": "r²SCAN", "starting_structure": "a measured one from the Crystallography Open Database"}, "values": {"plasma_frequency_eV": 2.84, "rms_fermi_velocity_1e5_m_per_s": 3.5, "resistivity_times_mean_free_path_1e-16_ohm_m2": 23.6, "lowest_plasma_frequency_eV": 2.7, "highest_plasma_frequency_eV": 3.09, "resistivity_times_mean_free_path_along_best_axis_1e-16_ohm_m2": 20.6, "resistivity_times_mean_free_path_along_worst_axis_1e-16_ohm_m2": 25.5}, "ground_state": {"method": "r²SCAN", "program": "dft", "energy_above_hull_meV_per_atom": 8, "magnetic_order": "none"}, "notes_on_the_results": {"notes": ["The plasma frequency is 2.70 eV in the ab plane and 3.09 along c, with a root mean square of 2.84. On their own k-mesh, these sums have 0.77 states per eV and atom at the Fermi level.", "The resistivity times λ is 25.5 × 10⁻¹⁶ Ω m² in the ab plane and 20.6 along c, with a harmonic mean of 23.6.", "The remaining notes are on the crystal's structure and ground state.", "Learned potentials relaxed some other structures of this formula and put them higher, and DFT didn't calculate them, so one may still be lower."]}, "run_times": {"this_property": ["r²SCAN single point with band energies, 9 runs (16 atoms, 5×5×5 k-mesh): from 11 s (bands at 22 k-points) to 71 s (bands at 728 k-points) on 16 vCPUs (AMD EPYC), summing to 5.0 min.", "BoltzTraP2, band interpolation and Boltzmann transport, 5 runs (16 atoms, 10 bands): from 3 s (22 irreducible k-points) to 6 s (728 irreducible k-points) on 4 vCPUs (AMD EPYC), summing to 19 s.", "Together these used 82 vCPU-minutes."]}}